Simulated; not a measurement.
{"formula": "Re2Al", "space_group": "I4/mmm", "property": "relaxed structure and ground state", "method": {"name": "r²SCAN+D4", "program": "dft", "in_general": "The crystal is relaxed with density functional theory in a plane-wave PAW code, using r²SCAN+D4, with spin. That is r²SCAN, a meta-GGA functional, with the D4 correction for dispersion forces. DFT starts from a learned potential's guess (PET-MAD or PET-OMat) where that lies near the starting structure, and from the starting structure too where the guess goes far. A few collinear magnetic orders are tried wherever a moment survives, and the relaxation keeps the starting symmetry unless such an order lowers it. All this is at 0 K, for perfectly ordered crystals, without zero-point energy, spin–orbit coupling or a Hubbard U. D4 adds an attraction between pairs of atoms, whose strength goes by their elements, their numbers of neighbours and their estimated charges, and a term for triples. For many elements the pairs' strength can change abruptly with the number of neighbours, which put steps of up to 40 meV per atom in the energies of their measured crystals as we scaled the cells. Such steps turned up with Be, Na, Mg, K, Ca, Cr, Mn, Fe, Co, Ni, Rb, Sr, Tc, Ru, Pd, In, Sn, Cs, Ba, Eu, Re, Os, Tl and Pb, though seldom with some of them. Smaller ones, of up to about 7 meV per atom, also turned up with some of the other elements, most often Mo and W."}, "notes": ["The dispersion term of r²SCAN+D4 can change abruptly with an atom's number of neighbours. As we scaled measured crystals' cells, this put steps of up to 10 meV per atom in the energies of some with Re. We didn't check this crystal or its elements' references for such a step. One could make its cell and energy wrong."], "structure": {"cell": {"a": 2.979, "c": 9.537}, "sites": [["Re", "4e", 0, 0, 0.3309], ["Al", "2a", 0, 0, 0]], "relaxed_in": "r²SCAN+D4", "starting_structure": "a calculated one from the Materials Project", "before_relaxation": {"space_group": "I4/mmm", "cell": {"a": 2.994, "c": 9.54}, "sites": [["Re", "4e", 0, 0, 0.331], ["Al", "2a", 0, 0, 0]]}}, "values": {"volume_Å3_per_atom": 14.1, "density_g_per_cm3": 15.68, "formation_energy_eV_per_atom": -0.312, "band_gap_eV": 0.0, "magnetic_order": "none"}, "notes_on_the_results": {"notes": ["Relaxed Re₂Al: space group I4/mmm, 3 atoms in the primitive cell, 14.10 Å³ per atom, 15.68 g/cm³", "Neighbours: Re has 9 Re (4 at 2.61, 4 at 2.98 and 1 at 3.22 Å) and 4 Al at 2.65 Å [1 more Al at 3.16 Å]. Al has 8 Re at 2.65 Å and 4 Al at 2.98 Å.", "Formation energy: −0.312 eV per atom, from hcp Re (space group P6_3/mmc) and fcc Al (space group Fm-3m).", "Magnetism: no moments. No lower state came from starting with parallel spins.", "Band gap (r²SCAN+D4): none, so it is a metal. The density of states at the Fermi level, averaged over about 0.1 eV, is 0.45 per eV per atom."]}, "run_times": {"this_calculation": ["r²SCAN+D4 single point, 4 runs (3 atoms): from 4 s to 7 s (both of those: 800 k-points, spin-polarised, light settings) on 4 vCPUs, summing to 22 s.", "r²SCAN+D4 relaxation (3 atoms, 972 k-points, 6 steps): 7 s on 4 vCPUs (Intel Xeon).", "r²SCAN+D4 relaxation (3 atoms, 6,561 k-points, 6 steps): 8 s on 16 vCPUs (AMD EPYC).", "r²SCAN+D4 single point with band energies (3 atoms, 1,125 k-points, bands at 544 k-points): 13 s on 4 vCPUs (Intel Xeon).", "Together these used 4.9 vCPU-minutes."]}}